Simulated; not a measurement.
{"formula": "Y2V4Al3C3", "space_group": "C2/c", "property": "electric field gradients and quadrupole couplings", "method": {"name": "r²SCAN", "program": "dft", "known_error": "In our tests on 74 crystals, 83 quadrupole couplings of various elements lay typically 10% from the measured ones, and within 25% four times in five, though small ones can be far off."}, "notes": ["The gradients are for atoms at rest. Vzz is the tensor's principal value of largest size. A coupling is the size of eQVzz/h, for the isotope's tabulated quadrupole moment Q (Stone, IAEA, INDC(NDS)-0833, 2021). A site's number counts its element's sites in the structure's order."], "caution": "Some of these results are doubtful; see the notes after them.", "structure": {"cell": {"a": 9.387, "b": 5.411, "c": 13.826, "beta": 103.12}, "sites": [["Y", "8f", 0.0393, 0.0789, 0.8822], ["V", "8f", 0.108, 0.4027, 0.0716], ["V", "8f", 0.2329, 0.4244, 0.4285], ["Al", "4e", 0, 0.4223, 0.25], ["Al", "8f", 0.2486, 0.1642, 0.2513], ["C", "4c", 0.25, 0.25, 0], ["C", "8f", 0.0897, 0.2694, 0.5]], "relaxed_in": "r²SCAN", "starting_structure": "a calculated one from the Open Quantum Materials Database"}, "values": {"sites": {"Y": {"Vzz_1e21_V_per_m2": 2.89, "asymmetry": 0.88}, "V1": {"Vzz_1e21_V_per_m2": 3.56, "asymmetry": 0.63, "isotope": "51V", "quadrupole_coupling_size_MHz": 4.48, "highest_NQR_line_MHz": 0.92}, "V2": {"Vzz_1e21_V_per_m2": 3.66, "asymmetry": 0.55, "isotope": "51V", "quadrupole_coupling_size_MHz": 4.61, "highest_NQR_line_MHz": 0.956}, "Al1": {"Vzz_1e21_V_per_m2": -1.86, "asymmetry": 0.44, "Vzz_axis": "at 88° to its shortest bond (to Al)", "isotope": "27Al", "quadrupole_coupling_size_MHz": 6.58, "highest_NQR_line_MHz": 1.91}, "Al2": {"Vzz_1e21_V_per_m2": -2.2, "asymmetry": 0.27, "Vzz_axis": "at 87° to its shortest bond (to Al)", "isotope": "27Al", "quadrupole_coupling_size_MHz": 7.79, "highest_NQR_line_MHz": 2.3}, "C1": {"Vzz_1e21_V_per_m2": 1.42, "asymmetry": 0.19}, "C2": {"Vzz_1e21_V_per_m2": -0.68, "asymmetry": 0.63}}}, "ground_state": {"method": "r²SCAN", "program": "dft", "energy_above_hull_meV_per_atom": 1, "magnetic_order": "none"}, "notes_on_the_results": {"notes": ["By Löwdin's projections, Al1's p orbital along the axis of Vzz holds 0.99 electrons, and the two across it 0.77 each on average; Al2's p orbital along the axis of Vzz holds 1.00 electrons, and the two across it 0.77 each on average. These counts move charge from anions to cations, so they compare only between sites with like neighbours, and to about 0.03 electron. In our tests such counts followed large changes of a gradient, but not always those of about 10%.", "At Y, V1, V2, C1 and C2, a coarser mesh of k-points may change the gradient by up to a quarter, or by 0.04 × 10²¹ V/m² where it is small.", "Where the asymmetry is near 1, Vzz's sign and axis say little."]}, "run_times": {"this_property": ["r²SCAN single point with electric field gradients, 2 runs (24 atoms): 18 s (288 k-points) and 37 s (576 k-points) on 16 vCPUs (AMD EPYC).", "r²SCAN single point (24 atoms, 288 k-points): 30 s on 16 vCPUs (AMD EPYC).", "Together these used 23 vCPU-minutes."]}}